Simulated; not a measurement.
{"formula": "PtSc6O12", "space_group": "R-3", "property": "phonon spectrum", "method": {"name": "harmonic phonons by finite displacements in r²SCAN", "program": "The DFT code for the forces and phonopy 4.13 for the interpolation, with our own scripts for the force constants and sums", "known_error": "In our tests on crystals that r²SCAN makes magnetic metals, the highest optical frequency at Γ, without any longitudinal shift, was typically 4% from the measured one and at worst 19% (12 crystals), but it gave a stable ferromagnet (hcp Co) a large imaginary mode in two programs."}, "notes": ["The force constants are from frozen waves at 4 distinct wavevectors, on a superlattice that is at least 12 Å across. The softest waves were calculated again with more k-points.", "The electrons are smeared by 0.15 eV, which weakens any anomaly that comes from the Fermi surface.", "The sums over the modes are given whether or not the crystal survives to each temperature, and leave out anharmonicity, thermal expansion, the electrons' part and the spins' part.", "The k-points can move a metal's low modes far: in our tests a denser mesh raised one by half in one metal, and made a large imaginary one real in another.", "The spectrum is that of this magnetic state, and weak moments that the real metal lacks could hide an instability.", "An instability that the Fermi surface causes between the calculated wavevectors could be missed, as could a weak one to a uniform strain.", "The Debye temperature is that of a Debye spectrum with the same mean frequency, and can lie far from the usual one, which rests on the sound waves.", "The dispersion's lines are in the reciprocal axes of the conventional cell, and run from Γ up to the wave that doubles the primitive cell. A point with * is interpolated, which is least sure for the lowest branches, and can make a real mode imaginary.", "Wavevectors q are in the reciprocal axes of the conventional cell. After ≡ comes the shortest equivalent one.", "The values leave out spin–orbit coupling.", "The remaining notes are on the crystal's structure and ground state.", "The ground state's two gaps alone don't show whether spin–orbit coupling has inverted the bands.", "Without a U, r²SCAN can turn an insulating oxide or halide with moments into a metal.", "r²SCAN can give a metal moments that are too large, or that the real one lacks, and can choose the wrong order."], "caution": "Some of these results are doubtful; see the notes after them.", "structure": {"cell": {"a": 9.249, "c": 8.728}, "sites": [["Pt", "3a", 0, 0, 0], ["Sc", "18f", 0.0341, 0.2491, 0.6408], ["O", "18f", 0.0268, 0.1909, 0.8818], ["O", "18f", 0.0256, 0.2174, 0.3954]], "relaxed_in": "r²SCAN", "starting_structure": "a calculated one from the Alexandria database"}, "values": {"has_imaginary_modes": null, "highest_frequency_cm-1": 704, "optical_frequencies_at_gamma_cm-1": [135, 135, 143, 143, 163, 168, 187, 187, 194, 214, 214, 218, 257, 259, 259, 271, 276, 276, 311, 311, 330, 330, 333, 340, 360, 367, 375, 375, 382, 382, 410, 410, 410, 410, 420, 429, 437, 437, 441, 463, 463, 490, 537, 561, 566, 566, 585, 585, 626, 626, 635, 678, 678, 689], "frequencies_at_zone_boundary_cm-1": {"q = (0, 1/2, 1) ≡ (1/2, 1/2, 0)": [7, 81, 96, 108, 128, 128, 158, 158, 173, 191, 196, 199, 208, 220, 222, 223, 242, 268, 274, 282, 290, 294, 316, 323, 325, 328, 334, 345, 351, 351, 366, 370, 375, 382, 392, 414, 414, 438, 440, 446, 450, 458, 478, 486, 507, 540, 548, 562, 575, 581, 595, 613, 654, 655, 667, 679, 704], "q = (0, 0, 3/2) ≡ (0, 1, 1/2)": [76, 96, 108, 108, 108, 108, 143, 143, 143, 196, 196, 210, 210, 216, 234, 234, 240, 240, 257, 268, 294, 306, 306, 321, 321, 321, 352, 367, 367, 372, 379, 379, 380, 393, 393, 396, 406, 406, 433, 467, 467, 467, 467, 472, 502, 534, 534, 561, 561, 586, 607, 625, 643, 679, 679, 689, 689], "q = (1/2, 0, 1/2)": [88, 92, 102, 105, 129, 134, 135, 145, 166, 176, 182, 199, 204, 214, 240, 243, 247, 273, 278, 281, 293, 293, 311, 328, 333, 334, 348, 349, 349, 356, 362, 368, 388, 388, 394, 408, 420, 422, 440, 444, 451, 459, 483, 495, 502, 533, 541, 551, 582, 592, 606, 611, 625, 655, 671, 680, 693]}, "dispersion_cm-1": {"(ζ, 0, 0)": {"ζ = 0": [0, 0, 0, 135, 135, 143, 143, 163, 168, 187, 187, 194, 214, 214, 218, 257, 259, 259, 271, 276, 276, 311, 311, 330, 330, 333, 340, 360, 367, 375, 375, 383, 383, 410, 410, 410, 410, 420, 429, 437, 437, 441, 463, 463, 490, 537, 561, 566, 566, 585, 585, 626, 626, 635, 678, 678, 689], "ζ = 3/4*": [71, 74, 90, 108, 128, 139, 146, 153, 159, 183, 189, 206, 212, 221, 228, 238, 244, 259, 259, 277, 281, 305, 310, 320, 333, 336, 341, 348, 354, 360, 364, 374, 382, 389, 394, 396, 413, 430, 437, 448, 460, 466, 473, 485, 496, 546, 553, 556, 559, 579, 594, 628, 647, 655, 662, 691, 700], "ζ = 3/2": [7, 81, 96, 108, 128, 128, 158, 158, 173, 191, 196, 199, 208, 220, 222, 223, 242, 268, 274, 282, 290, 294, 316, 323, 325, 328, 334, 345, 351, 351, 366, 370, 375, 382, 392, 414, 414, 438, 440, 446, 450, 458, 478, 486, 507, 540, 548, 562, 575, 581, 595, 613, 654, 655, 667, 679, 704]}, "(ζ, ζ, 0)": {"ζ = 0": [0, 0, 0, 135, 135, 143, 143, 163, 168, 187, 187, 194, 214, 214, 218, 257, 259, 259, 271, 276, 276, 311, 311, 330, 330, 333, 340, 360, 367, 375, 375, 383, 383, 410, 410, 410, 410, 420, 429, 437, 437, 441, 463, 463, 490, 537, 561, 566, 566, 585, 585, 626, 626, 635, 678, 678, 689], "ζ = 1/3*": [44, 78, 91, 94, 128, 138, 160, 162, 169, 183, 196, 198, 213, 223, 226, 239, 247, 258, 261, 272, 296, 305, 306, 321, 325, 335, 343, 346, 352, 355, 372, 374, 375, 380, 398, 410, 418, 432, 438, 444, 447, 457, 477, 494, 502, 537, 545, 555, 568, 586, 600, 617, 646, 653, 669, 679, 697], "ζ = 1/2": [7, 81, 96, 108, 128, 128, 158, 158, 173, 191, 196, 199, 208, 220, 222, 223, 242, 268, 274, 282, 290, 294, 316, 323, 325, 328, 334, 345, 351, 351, 366, 370, 375, 382, 392, 414, 414, 438, 440, 446, 450, 458, 478, 486, 507, 540, 548, 562, 575, 581, 595, 613, 654, 655, 667, 679, 704]}, "(0, 0, ζ)": {"ζ = 0": [0, 0, 0, 135, 135, 143, 143, 163, 168, 187, 187, 194, 214, 214, 218, 257, 259, 259, 271, 276, 276, 311, 311, 330, 330, 333, 340, 360, 367, 375, 375, 383, 383, 410, 410, 410, 410, 420, 429, 437, 437, 441, 463, 463, 490, 537, 561, 566, 566, 585, 585, 626, 626, 635, 678, 678, 689], "ζ = 3/4*": [91, 91, 92, 116, 116, 144, 149, 149, 150, 176, 176, 198, 219, 219, 241, 244, 244, 253, 265, 265, 282, 314, 315, 315, 336, 336, 352, 352, 356, 363, 363, 364, 375, 395, 395, 399, 420, 420, 449, 451, 451, 461, 477, 477, 494, 554, 554, 558, 575, 575, 583, 637, 638, 638, 664, 699, 699], "ζ = 3/2": [76, 96, 108, 108, 108, 108, 143, 143, 143, 196, 196, 210, 210, 216, 234, 234, 240, 240, 257, 268, 294, 306, 306, 321, 321, 321, 352, 367, 367, 372, 379, 379, 380, 393, 393, 396, 406, 406, 433, 467, 467, 467, 467, 472, 502, 534, 534, 561, 561, 586, 607, 625, 643, 679, 679, 689, 689]}}, "density_of_states": {"bin_width_cm-1": 40, "percent_of_modes": [0, 2, 5, 6, 6, 8, 7, 7, 11, 9, 7, 7, 4, 5, 5, 3, 5, 3]}, "mean_frequency_cm-1": 362, "mean_frequency_by_element_cm-1": {"Pt": 202, "Sc": 260, "O": 427}, "debye_temperature_of_the_mean_frequency_K": 695, "widest_gap_cm-1": 21, "branch_groups": [{"branches": 45, "range_cm-1": [0, 509], "kinetic_energy_percent": {"O": 55, "Sc": 39}}, {"branches": 12, "range_cm-1": [530, 704], "kinetic_energy_percent": {"O": 95}}], "zero_point_energy_meV_per_atom": 67.4, "vibrational_free_energy_meV_per_atom": {"50 K": 67, "100 K": 66, "200 K": 58, "298 K": 44, "600 K": -38, "1000 K": -201}, "vibrational_entropy_J_per_K_mol_atoms": {"50 K": 0.9, "100 K": 3.7, "200 K": 11.1, "298 K": 17.9, "600 K": 32.9, "1000 K": 45.0}, "isochoric_heat_capacity_J_per_K_mol_atoms": {"50 K": 2.1, "100 K": 6.7, "200 K": 14.8, "298 K": 19.0, "600 K": 23.2, "1000 K": 24.3}, "isochoric_specific_heat_at_298_K_J_per_g_K": 0.551, "mean_on_site_force_constant_N_per_m": {"Pt": 739, "Sc": 214, "O": 196}, "rms_displacement_along_one_axis_at_298_K_Å": null, "rms_displacement_along_one_axis_at_0_K_Å": null, "rms_displacement_by_axis_at_298_K_Å": null}, "ground_state": {"method": "r²SCAN", "program": "dft", "energy_above_hull_meV_per_atom": 73, "magnetic_order": "ferromagnetic"}, "notes_on_the_results": {"notes": ["The mode of 7 cm⁻¹ at q = (0, 1/2, 1) ≡ (1/2, 1/2, 0) is within the calculation's noise of zero, and so might be imaginary.", "The zone's boundary is listed only where a wave doubles the cell. The softest mode there has 54% of its kinetic energy on Sc and 46% on O. O moves furthest.", "A mode at Γ or on the zone's boundary is too soft, beside the calculation's noise, to be sure of its frequency or that it's real, so the displacements are unsettled and may be far off, and the sums at 50 to 200 K are less sure than the rest.", "It's calculated as a metal, without LO–TO splitting, so if the real crystal has a gap, the top of each band of modes may be too low.", "The forces are those of its calculated ferromagnetic order at 0 K.", "The remaining notes are on the crystal's structure and ground state.", "The moments vanish in a run with spin–orbit coupling, so the magnetic order that is given may exist only without it."]}, "run_times": {"this_property": ["r²SCAN single point, 122 runs (spin-polarised): from 13 s (19 atoms, 432 k-points) to 8.4 min (38 atoms, 216 k-points) on 16 vCPUs, summing to 4.4 h.", "phonopy, phonon spectrum and thermal properties from given force constants (19 atoms): 2 s on 4 vCPUs (AMD EPYC).", "phonopy, phonon density of states from given force constants (19 atoms): 1 s on 4 vCPUs (AMD EPYC).", "phonopy, phonon dispersion from given force constants (19 atoms): 1 s on 4 vCPUs (AMD EPYC).", "Together these used 70 vCPU-hours."]}}